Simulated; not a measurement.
{"formula": "Mg2HfO4", "space_group": "C2/m", "property": "point defect", "of": {"defect": "F on O's site", "site": ["O", "4i", 0.1628, 0, 0.3217]}, "method": {"name": "r²SCAN supercell at one k-point, searched from several starting structures in PBEsol, relaxed in VASP, given its energies by single points in our DFT code, corrected for its size, and set against HSE06's band edges", "program": "VASP 6.6.1 for the supercells' structures, with our DFT code for their energies, our DFT code for the band edges and the permittivity, and pydefect 0.10.1 for the correction", "known_error": "Twenty donors' levels were 0.15 eV from measured ones on average, but the seven deeper than 0.1 eV were 0.4 off and the worst 1.4; formation energies were 0.5 eV off for Schottky and Frenkel pairs, nearly all in halides, and a like calculation of neutral oxygen vacancies was 0.8 eV off. All those tests but the oxygen vacancies' had VASP's energies for the supercells, and not our DFT code's. The cells weren't relaxed again in our DFT code, which would usually change the energies only slightly. A capture's relaxation and emission peak are more sensitive to that."}, "notes": ["The remaining notes are on the crystal's structure and ground state.", "The gap in r²SCAN is typically 20 to 30% too narrow, by our tests."], "caution": "Some of these results are doubtful; see the notes after them.", "structure": {"cell": {"a": 10.979, "b": 3.302, "c": 5.133, "beta": 106.39}, "sites": [["Mg", "4i", 0.3538, 0, 0.4777], ["Hf", "2a", 0, 0, 0], ["O", "4i", 0.1628, 0, 0.3217], ["O", "4i", 0.4478, 0, 0.2057]], "relaxed_in": "r²SCAN", "starting_structure": "a calculated one from the Alexandria database"}, "values": {"host_band_gap_eV": 5.49, "stable_charges": [1, 0], "further_charges_may_be_stable": true, "transition_levels": [{"charges": "+1/0", "above_valence_band_eV": 4.86, "below_conduction_band_eV": 0.62, "kind": "electron localised at the defect"}], "formation_energy_with_fermi_level_at_valence_band_top_eV": {"+1": -3.84, "0": 1.02, "-1": 7.06}, "formation_energy_with_fermi_level_in_mid_gap_eV": -1.09, "growth_for_these_energies": {"favours_the_defect": "most", "chemical_potentials_from_elements_at_0_K_eV": {"F": -5.62, "O": -5.67}, "in_equilibrium_with": ["the phases into which the crystal would decompose, in its place", "solid HfO₂ from the Materials Project", "solid MgO from the Materials Project", "solid MgF₂ from the Materials Project", "solid Hf₆O (structure by analogy)"]}, "unpaired_electrons": {"+1": 0, "0": 1}, "capture_of_a_carrier": {"charge_before": 0, "captures": "hole", "zero_phonon_line_eV": 4.86, "relaxation_energy_eV": 1.17, "mean_phonon_energy_meV": 66, "huang_rhys_factor": 17.8, "classical_barrier_to_nonradiative_capture_eV": 2.91, "emission_peak_if_radiative_eV": 3.69, "emission_width_at_300_K_eV": 0.71}}, "ground_state": {"method": "r²SCAN", "program": "our DFT code", "energy_above_hull_meV_per_atom": 90, "magnetic_order": "none"}, "notes_on_the_results": {"notes": ["Charges from +1 to −1 were calculated, in a supercell of 63 atoms whose images lie 9.8 Å apart. There, at one mean-value k-point, away from Γ, VASP relaxed 13 defect structures with PBEsol, and then, with r²SCAN, the best at each charge that the defect held. A relaxation stops, often at its first step in the second functional, once it is predicted to gain under 4 meV more in the first or 8 meV in the second, and that gain is counted. One that runs out of steps may have up to 50 meV left. The size correction (after Kumagai and Oba) uses a static permittivity of 5.6 to 19.1 by axis. Of two sites it is on the one that is lowest at a charge of +1, by 0.13 eV in PBEsol. Its other charges were started only there, and on another site its levels may differ.", "Aligned by the mean electrostatic potential, HSE06's valence-band top lies 0.76 eV below r²SCAN's, and its conduction-band bottom 0.26 eV above r²SCAN's, whose gap is 4.46 eV with the supercell's settings. These values leave out spin–orbit coupling, which hardly changes the ground state's gap. Unless it is said below, a deep level stays put while those edges move, so its depth changes by that edge's shift.", "The formation energies and levels are from single points in our DFT code with r²SCAN, at the same k-point, on the structures that VASP relaxed: the perfect cell's and the defect's at charges of +1, 0 and −1, and also as the trapped electron distorts it. The elements' energies are our DFT code's too, as the chemical potentials are. The structures, the spins, the orbitals that decide which states count and the relaxation that follows a capture are VASP's. So are r²SCAN's own gap and band edges above, and the energy by which the perfect crystal traps a carrier, which therefore compares only roughly with the energies here.", "At the level (+1/0) the electron is localised on a single Hf (one with 1 F and 5 O neighbours). Its energy is taken from the orbital that it fills, in the distorted cell with that orbital empty, since r²SCAN would spread it out, and moves with the conduction-band bottom from r²SCAN to HSE06. It isn't known whether the defect can turn negative, since no starting structure put a second electron into the first one's distortion.", "At a charge of +1, it has 3 Mg at 2.05 to 2.13 Å and 1 Hf at 2.28 Å, where O had 3 Mg at 1.98 to 2.02 Å and 1 Hf at 2.06 Å. At a charge of 0 the defect has the localised electron. 70% of its orbital is on one Hf. The Hf's 5 bonds to O, of 1.95 to 2.10 Å, lengthen by between 0.01 and 0.13 Å, and its bond to F, of 2.28 Å, lengthens by 0.03 Å.", "At a charge of −1 it or the atoms near it can rearrange, but the best such structure that was found misses being stable by 0.55 eV where it comes nearest: it has 2 Mg at 2.04 to 2.42 Å and 1 Hf at 2.16 Å, where O had 3 Mg at 1.98 to 2.02 Å and 1 Hf at 2.06 Å (of which 1 Mg is now 2.94 Å away), and lies 1.1 Å off the site.", "These energies put the crystal 90 meV per atom above its competing phases of other formulas, so it is taken as level with them, which narrows the chemical potentials' range or fixes them.", "At a charge of 0 the defect can capture a hole from the valence-band top, which frees 4.86 eV. The atoms then move, by 2.1 amu^½ Å in mass-weighted distance, and give 1.17 eV to phonons, so the emission peaks at 3.69 eV. Of that relaxation, 0.45 eV is the correction for the cell's size, mostly for the ions' polarisation beyond it. The motion and its forces are only those within the cell. By the forces that set off that motion, the phonons' mean energy is 66 meV, and so the Huang–Rhys factor is 18. That makes the band 0.65 eV wide at half its height in the cold, and 0.71 eV at 300 K. The two states' parabolas cross 2.9 eV up, which is the classical barrier to capture without light. Any error in HSE06's gap passes into these energies. Stiff modes rule the phonons' mean energy, so the Huang–Rhys factor is a lower bound. The hole is taken from its band's edge, though by this method it first traps itself in this crystal, by 0.77 eV, which would lower the zero-phonon line by as much. In our tests in GaN, this method's emission peaks were 0.15 to 0.9 eV too low.", "By this method an electron also traps itself in the perfect crystal, by 0.19 eV, so no more than the rest of its depth binds it to the defect.", "F₂ and O₂ are taken as no richer than at 1000 K and 1 bar, and all else is at 0 K. With the Fermi level less than 3.84 eV above the valence-band top its energy is below zero, so it would form until it had pushed the Fermi level back. No growth is in equilibrium with so unstable a crystal. Its own atoms' chemical potentials are on average 0.09 eV higher than those that are used, and one element's may be many times that, which would shift the formation energies, but not the levels.", "Only the nearest neighbours are listed, so longer bonds may be left out. HSE06 often makes so wide a gap too narrow, by a few tenths of an eV or, in the widest, by over 2 eV, so levels may lie further from one edge or both than is given, and one just inside the true gap may be missed. The edges' error also passes into the formation energies of charged states, and of those with a shallow or localised carrier."]}, "run_times": {"this_property": ["Our DFT code, r²SCAN single point (7 atoms, 120 k-points): 6 s on 4 vCPUs (AMD EPYC).", "Our DFT code, HSE06 single point with band energies (7 atoms, 72 k-points, bands at 1 k-point): 24 s on 16 vCPUs (AMD EPYC).", "Our DFT code, r²SCAN single point with band energies (7 atoms, 225 k-points, bands at 4 k-points): 8 s on 4 vCPUs (AMD EPYC).", "Our DFT code, r²SCAN DFPT Γ-point phonons, permittivity and Born charges with their ground state (7 atoms, 120 k-points, further k-points of its own for the field's response): 14 s on 16 vCPUs (AMD EPYC).", "pydefect, finite-size charge corrections, 16 runs: 2 to 4 s each on 4 vCPUs (AMD EPYC), summing to 48 s.", "Our DFT code, r²SCAN single point, 5 runs (63 atoms, 1 k-point): from 19 s to 72 s (spin-polarised) on 4 vCPUs (Intel Xeon), summing to 3.5 min.", "Our DFT code, r²SCAN single point with band energies (7 atoms, 225 k-points, bands at 19 k-points): 22 s on 4 vCPUs (Intel Xeon).", "Its runs, timed or not, include those on the perfect crystal, and any on an element, but not those behind its hull of competing phases."]}}